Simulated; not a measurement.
{"formula": "C12H8Cl6O2", "space_group": "P-1", "property": "Bader charges", "method": {"name": "r²SCAN+rVV10, with Bader's analysis of the density", "program": "our DFT code", "known_error": "In our tests on over 100 crystals, our DFT code's and VASP's mean charges of an element differed by 0.01 e in the median, and by about 0.3 e at most, in perchlorates, where our DFT code's match a calculation with all the electrons."}, "notes": ["Sites are numbered by element in the order of the structure's list, and are given only where an element's atoms differ by 0.05 e or more.", "A Bader charge is not an oxidation state: in a salt it's usually smaller, and in an alloy it also counts how the atoms share the space.", "Our own script averages the atoms' charges, and gives any maximum of the density on a bond between two like atoms of a non-metal or metalloid to those atoms.", "The remaining notes are on the crystal's structure and ground state.", "In a crystal of molecules, the gap in r²SCAN+rVV10 was typically 35 to 45% narrower than by G₀W₀ in our tests."], "structure": {"cell": {"a": 7.881, "b": 8.202, "c": 11.362, "alpha": 89.74, "beta": 85.89, "gamma": 76.08}, "sites": [["C", "2i", 0.0265, 0.3206, 0.3027], ["C", "2i", 0.0892, 0.1418, 0.2561], ["C", "2i", 0.1337, 0.4091, 0.2519], ["C", "2i", 0.1543, 0.1763, 0.1279], ["C", "2i", 0.2666, 0.0635, 0.3114], ["C", "2i", 0.268, 0.0971, 0.4402], ["C", "2i", 0.2709, 0.2888, 0.1723], ["C", "2i", 0.3339, 0.274, 0.7808], ["C", "2i", 0.3757, 0.1957, 0.4612], ["C", "2i", 0.3936, 0.1648, 0.2513], ["C", "2i", 0.4146, 0.2506, 0.5772], ["C", "2i", 0.4682, 0.2449, 0.3515], ["H", "2i", 0.1917, 0.0454, 0.5071], ["H", "2i", 0.2428, 0.2297, 0.8418], ["H", "2i", 0.3039, 0.9293, 0.2897], ["H", "2i", 0.3005, 0.4109, 0.7788], ["H", "2i", 0.3904, 0.8051, 0.6473], ["H", "2i", 0.4482, 0.3814, 0.3454], ["H", "2i", 0.4678, 0.23, 0.8064], ["H", "2i", 0.4966, 0.0845, 0.1941], ["O", "2i", 0.3149, 0.2067, 0.667], ["O", "2i", 0.4744, 0.6723, 0.4097], ["Cl", "2i", 0.0141, 0.7162, 0.959], ["Cl", "2i", 0.0646, 0.9814, 0.7309], ["Cl", "2i", 0.1357, 0.6212, 0.5895], ["Cl", "2i", 0.1309, 0.6129, 0.2739], ["Cl", "2i", 0.2736, 0.9927, 0.0502], ["Cl", "2i", 0.3823, 0.3831, 0.0624]], "relaxed_in": "r²SCAN+rVV10", "starting_structure": "a measured one from the Crystallography Open Database"}, "values": {"mean_charges_e": {"C": 0.25, "H": 0.07, "O": -1.18, "Cl": -0.19}, "charges_of_unlike_sites_e": {"C1": 0.14, "C2": 0.18, "C3": 0.14, "C4": 0.28, "C5": 0.02, "C6": -0.05, "C7": 0.19, "C8": 0.42, "C9": -0.02, "C10": 0.02, "C11": 1.62, "C12": 0.01, "H1": 0.1, "H2": 0.07, "H3": 0.07, "H4": 0.06, "H5": 0.06, "H6": 0.07, "H7": 0.05, "H8": 0.06, "O1": -1.15, "O2": -1.21, "Cl1": -0.19, "Cl2": -0.22, "Cl3": -0.15, "Cl4": -0.15, "Cl5": -0.2, "Cl6": -0.23}, "mean_basin_volumes_Å3": {"C": 7.7, "H": 6.3, "O": 15.8, "Cl": 29.1}}, "ground_state": {"method": "r²SCAN+rVV10", "program": "our DFT code", "energy_above_hull_meV_per_atom": 270, "magnetic_order": "none"}, "run_times": {"this_property": ["Our DFT code, r²SCAN+rVV10 single point with Bader charges (56 atoms, 60 k-points): 60 s on 16 vCPUs (Intel Xeon)."]}}